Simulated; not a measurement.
{"formula": "CsOsH2Br8", "space_group": "P-1", "property": "altermagnetism and spin splitting", "method": {"name": "r²SCAN+rVV10", "program": "dft", "known_error": "Its classing of a given order agreed with a second analysis for all 137 antiferromagnets in our tests, so it is as sure as the calculated order and structure."}, "notes": ["The values leave out spin–orbit coupling.", "The remaining notes are on the crystal's structure and ground state.", "Without a U, the gap in r²SCAN+rVV10 of a compound with moments on an open d shell can be several times too narrow.", "With spin–orbit coupling a gap in r²SCAN+rVV10 is usually too narrow, so it needn't be nearer the real one than the gap without.", "The magnetic orders were compared without spin–orbit coupling, which is strong on Os, and can change which is lowest.", "r²SCAN+rVV10 can choose the wrong magnetic order, or give one to a crystal that really has none."], "values": {"is_altermagnet": false, "largest_spin_moment_within_a_sphere_μB": 1.64}, "structure": {"cell": {"a": 6.557, "b": 6.576, "c": 9.179, "alpha": 77.98, "beta": 83.99, "gamma": 60.37}, "sites": [["Cs", "1a", 0, 0, 0], ["Os", "1g", 0, 0.5, 0.5], ["H", "2i", 0.3316, 0.3906, 0.1484], ["Br", "2i", -0.0011, 0.7682, 0.649], ["Br", "2i", 0.3046, 0.155, 0.6617], ["Br", "2i", 0.3146, 0.5417, 0.3404], ["Br", "2i", 0.3405, 0.3288, 0.0012]], "relaxed_in": "r²SCAN+rVV10", "starting_structure": "a calculated one from the Alexandria database"}, "ground_state": {"method": "r²SCAN+rVV10", "program": "dft", "energy_above_hull_meV_per_atom": 4, "magnetic_order": "antiferromagnetic"}, "notes_on_the_results": {"notes": ["In the calculated order, spins are parallel out to 6.56 Å, and opposed in all of the Os–Os pairs at 6.58 Å and in all at 6.60 Å. The real crystal's pattern can be another.", "It isn't an altermagnet, since a translation takes one spin's atoms to the other's, which makes the two spins' bands the same at every k-point. None of the orders that were searched is one."]}}